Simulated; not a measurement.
{"title": "On InF₃(01-12), one In atom takes 3 SCH₃ in exchange for the surface's halide", "sort": "ligand exchange", "process": "A model of a step in thermal atomic layer etching. Materials and reagents are varied systematically, so this pair needn't be a known or workable etch.", "surface": "InF₃(01-12). The reacting atom is one of the top In atoms, chosen for its low coordination. It starts with 6 F as neighbours, of which no F is terminal.", "notation": "Each energy is that of its equation's right side less the left, so it's negative where energy is released. What isn't in square brackets is a gas.", "series": [{"series": "On fluorides and fluorinated surfaces, a metal atom takes 3 SCH₃ in exchange for the surface's halide", "what_changes": "the surface", "here": "InF₃(01-12)"}, {"series": "On InF₃(01-12), one In atom takes 3 of an anionic ligand in exchange for the surface's halide", "what_changes": "the ligand", "here": "SCH₃"}, {"series": "On InF₃(01-12), one In atom takes one SCH₃ after another", "what_changes": "their number", "here": 3}, {"series": "On fluorides and fluorinated surfaces, a metal atom takes as many SCH₃ as its valence", "what_changes": "the surface", "here": "InF₃(01-12)"}], "method": {"slab": "The slab was cut from the crystal, at r²SCAN+rVV10's lattice, as a stoichiometric and nonpolar one whose ending the learned potential PET-MAD chose. Both its sides were relaxed in r²SCAN+rVV10 before its lowest atoms were held. As it relaxed, the face rebuilt itself, so that its top octahedra share edges in pairs, and none has a terminal F. For this record DFT relaxed all but the 24 held atoms of the slab's 96 (In₂₄F₇₂), in a periodic cell of 11.46 by 11.74 Å at 61° (1.17 nm²) that is 30 Å high.", "dft": "Plane-wave PAW DFT in our DFT code, with a cutoff of 570 eV (around which the plane waves fade out), the Γ point alone, Gaussian smearing of 0.02 eV and a dipole correction. Each gas is one molecule in a box, at the same cutoff. Structures were converged on r²SCAN+rVV10's own forces, to 0.03 eV/Å unless a doubt says otherwise, by our optimiser, in which a learned potential only chooses the next point. Each energy is then a single point with a search for lower electronic states, magnetic ones included. The values in HSE06-D3(BJ), rev-vdW-DF2, RPBE and ωB97M-V are such single points on r²SCAN+rVV10's structures, and not those methods' own minima or saddles. RPBE has no dispersion term, so can put a state that dispersion binds, as it does a large adsorbed molecule, far too high.", "search": "Each changed surface was searched with the potential PET-MAD-S 1.6, learned from r²SCAN without spin, with D3(BJ) added, in 432 to 672 relaxations from random starts, short hot dynamics, ligands placed anew and hops of anions. Only forms in which every ligand is whole and bonded to the reacting atom, and no other metal atom has moved by over 1.6 Å, were counted. Those counts include a deeper search, from new starts and with more moves of anions, for the surface with 2 SCH₃ on its In atom and 2 F fewer, the surface with 3 SCH₃ on its In atom and 3 F fewer and the surface without its In atom and 3 F. The vacancy was also searched without the limit on moves, which found nothing over 0.1 eV below the given form. More starts were then made from these states' forms and their relatives' (with other ligands, or more or fewer, on this slab or a like one), and most were first relaxed and ranked with a second learned potential. Such a start led DFT to the given form of [the surface without its In atom and 3 F]. This record's counts and times leave out that ranking, and the starts that weren't kept. Molecules' shapes and spins were searched with the learned potential OrbMol-v2. DFT relaxed the lowest one or few of each, and its own lowest is given. A lower form may exist.", "crystal": "The bulk crystal is InF₃ in the space group R-3c, relaxed in r²SCAN+rVV10, with a 5×5×5 mesh of k-points."}, "known_errors": ["This sort missed our check against the temperatures at which chlorosilanes and TiCl₄ begin to etch fluoride powders, which tests only an order. Over 17 cases, the energy of an atom's whole removal from one flat face in r²SCAN+rVV10 put 28 of 38 like pairs (74%) in the measured order, where the mark was 75% and chance gives 50%. Those cases rest on seven slabs, and no other ligand or sort of surface was tested.", "A search with twice the effort and another seed led DFT to a form of one of the changed surfaces over 0.1 eV lower in 11 of 46 repeated cases (by up to 1.33 eV). Those repeats were made without any deeper search. On halides, slabs with 1.5 to 2.1 times the atoms changed 12 cases' energies by 0.076 eV on average (2.1% of their mean size), and by at most 0.22. VASP, on the same structures and where it found the same total moments, changed 26 cases' energies by 0.035 eV on average (1.3% of their mean size), and by at most 0.18. A finer k-mesh changed 24 cases' energies by 0.007 eV on average (0.2% of their mean size), and by at most 0.08.", "With two or more ligands on the atom, one search alone can miss a far lower form. ", "Molecules and crystals passed our check of the changes between like cases, against measured or tabulated enthalpies, which include the vibrations that these energies lack. r²SCAN+rVV10's mean errors, with their shares of the enthalpies' mean size, were 0.17 eV (5%) for 19 sublimations of halides, 0.10 eV (9%) for 13 gaseous dimers and adducts, 0.31 eV (33%) for 9 gas reactions that each exchange two to four F for Cl (half of it from InF₃ alone) and 0.33 eV (35%) for 4 reactions that form gaseous acetylacetonates. In the first two groups its values mostly lie above the enthalpies. On r²SCAN+rVV10's structures the four shares were 4, 8, 50 and 52% in HSE06-D3(BJ); 11, 10, 39 and 46% in rev-vdW-DF2; 43, 42, 41 and 53% in RPBE; 4, 5, 35 and 24% in ωB97M-V.", "Energies are electronic ones, extrapolated to no smearing, with no zero-point, thermal or entropy terms and no spin–orbit coupling. They hold for this slab and coverage, and the slab's size wasn't varied for this case.", "These are differences between minima. No barrier was calculated, nor any decomposition of the ligands, and each gas is the one written molecule, though some would condense or form larger ones."], "values": [{"quantity": "energy to take up the last ligand from its acid", "definition": "[the surface with 2 SCH₃ on its In atom and 2 F fewer] + CH₃SH → [the surface with 3 SCH₃ on its In atom and 3 F fewer] + HF", "eV": {"r²SCAN+rVV10": 0.44, "HSE06-D3(BJ)": 0.23, "rev-vdW-DF2": 0.31, "RPBE": 0.74, "ωB97M-V": 0.44}, "agreement": "The 4 methods with dispersion agree on the sign, and span 0.21 eV, or 48% of r²SCAN+rVV10's value. RPBE, without dispersion, has the same sign as r²SCAN+rVV10."}, {"quantity": "energy for the atom to leave with its ligands", "definition": "[the surface with 3 SCH₃ on its In atom and 3 F fewer] → [the surface without its In atom and 3 F] + In(SCH₃)₃", "eV": {"r²SCAN+rVV10": 3.63, "HSE06-D3(BJ)": 3.44, "rev-vdW-DF2": 2.98, "RPBE": 0.64, "ωB97M-V": 3.43}, "agreement": "The 4 methods with dispersion agree on the sign, and span 0.65 eV, or 18% of r²SCAN+rVV10's value. RPBE, without dispersion, has the same sign as r²SCAN+rVV10."}, {"quantity": "energy for the atom to leave as its plain halide", "definition": "[the starting surface] → [the surface without its In atom and 3 F] + InF₃", "eV": {"r²SCAN+rVV10": 4.86, "HSE06-D3(BJ)": 4.41, "rev-vdW-DF2": 3.85, "RPBE": 2.49, "ωB97M-V": 4.68}, "agreement": "The 4 methods with dispersion agree on the sign, and span 1.01 eV, or 21% of r²SCAN+rVV10's value. RPBE, without dispersion, has the same sign as r²SCAN+rVV10."}, {"quantity": "energy of the whole removal from this site", "definition": "[the starting surface] + 3 CH₃SH → [the surface without its In atom and 3 F] + In(SCH₃)₃ + 3 HF", "eV": {"r²SCAN+rVV10": 3.85, "HSE06-D3(BJ)": 3.08, "rev-vdW-DF2": 2.81, "RPBE": 1.71, "ωB97M-V": 3.66}, "agreement": "The 4 methods with dispersion agree on the sign, and span 1.04 eV, or 27% of r²SCAN+rVV10's value. RPBE, without dispersion, has the same sign as r²SCAN+rVV10."}, {"quantity": "energy of the whole removal from the bulk crystal", "definition": "[one In atom's share of the bulk crystal] + 3 CH₃SH → In(SCH₃)₃ + 3 HF", "eV": {"r²SCAN+rVV10": 2.66, "HSE06-D3(BJ)": 2.0, "rev-vdW-DF2": 1.9, "RPBE": 1.17, "ωB97M-V": 2.49}, "agreement": "The 4 methods with dispersion agree on the sign, and span 0.76 eV, or 29% of r²SCAN+rVV10's value. RPBE, without dispersion, has the same sign as r²SCAN+rVV10."}], "notes": ["In the search for the surface with 3 SCH₃ on its In atom and 3 F fewer, the learned potential met a form 0.59 eV below its own lowest, in which a ligand was no longer bonded to the reacting atom, and which DFT didn't calculate. That form was passed over, so the state may be metastable.", "With 3 SCH₃, a ligand is mainly bonded to a neighbouring In atom."], "states": {"about": "All of these are r²SCAN+rVV10's, unless a key names another method. An atom's number is its place in the cell, and a bonded neighbour is any atom within about 1.3 times the sum of the covalent radii. A slab's gap and edges are those of the whole thin slab at its k-points, surface states and underside included, so they aren't the material's own. Where a molecule has no bound empty level, its LUMO is a state of its box. The dipole is the whole cell's, and is positive where its positive end is on top. Numbers differ from state to state. Positions are those of the reacting atom, its ligands and their bonded neighbours, or of the atoms around a vacancy, with the vacuum along +z.", "each": [{"state": "the starting surface", "formula": "In₂₄F₇₂", "bonded_neighbours_Å": {"In22": "F41 2.08, F42 2.08, F74 2.09, F86 2.09, F88 2.10, F91 2.13"}, "bonds_that_tie_it_to_the_surface_Å": {"In22": [2.08, 2.08, 2.09, 2.09, 2.1, 2.13]}, "bader_charges_e": {"In22": 2.23}, "gap_eV": {"r²SCAN+rVV10": 4.75, "HSE06-D3(BJ)": 6.19}, "band_edges_from_the_vacuum_eV": {"r²SCAN+rVV10": {"highest_filled": -9.62, "lowest_empty": -4.87}, "HSE06-D3(BJ)": {"highest_filled": -10.73, "lowest_empty": -4.55}}, "dipole_e_Å": -0.01, "positions_Å": "In22 2.01 -0.08 14.93; F41 0.46 1.10 15.64; F42 1.37 0.62 13.08; F74 3.32 1.38 15.64; F86 3.42 -1.03 13.72; F88 0.45 -1.48 14.90; F91 3.22 -1.28 16.20"}, {"state": "the surface with 2 SCH₃ on its In atom and 2 F fewer", "formula": "In₂₄C₂H₆S₂F₇₀", "other_starts_relaxed_by_dft_lie_higher_by_eV": [0.23, 0.24, 0.26], "bonded_neighbours_Å": {"In22": "F85 2.08, F41 2.10, F73 2.15, F87 2.16, S95 2.52, S100 2.61"}, "bonds_that_tie_it_to_the_surface_Å": {"In22": [2.08, 2.1, 2.15, 2.16]}, "ligands'_bonds_to_metal_atoms_Å": ["SCH₃: S95–In21 2.54, S95–In22 2.52", "SCH₃: S100–In22 2.61, S100–In24 2.54"], "rise_from_its_starting_place_Å": 0.12, "bader_charges_e": {"In22": 1.92, "S95": -0.42, "S100": -0.45, "sum over the ligands": -0.66}, "gap_eV": {"r²SCAN+rVV10": 2.87, "HSE06-D3(BJ)": 3.72}, "dipole_e_Å": 0.58}, {"state": "the surface with 3 SCH₃ on its In atom and 3 F fewer", "formula": "In₂₄C₃H₉S₃F₆₉", "other_starts_relaxed_by_dft_lie_higher_by_eV": [0.09, 0.21, 0.3, 0.37, 0.48, 0.64], "bonded_neighbours_Å": {"In22": "F84 2.08, F41 2.15, F86 2.16, S104 2.58, S99 2.61, S94 2.88"}, "bonds_that_tie_it_to_the_surface_Å": {"In22": [2.08, 2.15, 2.16]}, "ligands'_bonds_to_metal_atoms_Å": ["SCH₃: S94–In22 2.88, S94–In24 2.47", "SCH₃: S99–In20 2.49, S99–In22 2.61", "SCH₃: S104–In22 2.58, S104–In23 2.54"], "rise_from_its_starting_place_Å": 0.36, "bader_charges_e": {"In22": 1.8, "S94": -0.47, "S99": -0.45, "S104": -0.43, "sum over the ligands": -1.07}, "gap_eV": {"r²SCAN+rVV10": 2.38, "HSE06-D3(BJ)": 3.18}, "band_edges_from_the_vacuum_eV": {"r²SCAN+rVV10": {"highest_filled": -5.97, "lowest_empty": -3.59}, "HSE06-D3(BJ)": {"highest_filled": -6.46, "lowest_empty": -3.28}}, "dipole_e_Å": 0.78, "positions_Å": "In20 4.95 2.69 14.85; In22 2.01 -0.15 15.29; In23 -1.52 -2.55 15.05; In24 4.59 -2.51 14.86; F41 1.31 0.30 13.30; F84 3.44 -0.94 14.00; F86 0.24 1.06 15.57; S94 4.04 -1.32 16.96; C95 3.51 -2.69 18.04; H96 3.49 -2.30 19.06; H97 2.52 -3.04 17.75; H98 4.23 -3.50 17.97; S99 3.02 2.03 16.28; C100 3.79 1.76 17.91; H101 3.92 2.75 18.35; H102 3.12 1.17 18.52; H103 4.75 1.25 17.81; S104 0.39 -1.74 16.52; C105 -0.39 -0.60 17.71; H106 -1.10 0.05 17.23; H107 -0.89 -1.23 18.46; H108 0.39 -0.02 18.19"}, {"state": "CH₃SH", "formula": "CH₄S", "bonded_neighbours_Å": {"H1": "S2 1.34"}, "bader_charges_e": {"H1": -0.06, "S2": 0.02}}, {"state": "HF", "formula": "HF", "bonded_neighbours_Å": {"H1": "F2 0.92"}, "bader_charges_e": {"H1": 0.72, "F2": -0.72}}, {"state": "the surface without its In atom and 3 F", "formula": "In₂₃F₆₉", "other_starts_relaxed_by_dft_lie_higher_by_eV": [0.22, 0.49, 0.71, 0.75], "bonded_neighbours_Å": {"F41": "In21 2.05, In8 2.10", "In21": "F40 1.93, F34 2.05, F41 2.05, F81 2.09, F69 2.09", "F40": "In21 1.93", "F84": "In9 2.07, In23 2.17", "F72": "In20 2.10, In17 2.14", "In23": "F59 2.07, F75 2.09, F68 2.10, F87 2.10, F74 2.15, F84 2.17", "F87": "In23 2.10, In9 2.14", "In9": "F84 2.07, F77 2.09, F82 2.10, F88 2.10, F43 2.10, F87 2.14"}, "gap_eV": {"r²SCAN+rVV10": 3.93, "HSE06-D3(BJ)": 5.39}, "dipole_e_Å": -0.36, "positions_Å": "In9 -5.19 -0.58 14.92; In21 -0.12 1.24 14.42; In23 -7.16 -3.26 14.96; F40 -0.06 1.31 16.34; F41 1.30 0.51 13.12; F72 3.00 3.24 15.85; F84 -6.94 -1.30 14.07; F87 -6.02 -2.05 16.24"}, {"state": "In(SCH₃)₃", "formula": "InC₃H₉S₃", "other_starts_relaxed_by_dft_lie_higher_by_eV": [0.09], "bonded_neighbours_Å": {"In1": "S12 2.38, S7 2.38, S2 2.38"}, "bader_charges_e": {"In1": 1.21, "S2": -0.45, "S7": -0.45, "S12": -0.45}, "homo_lumo_gap_eV": {"r²SCAN+rVV10": 3.94, "HSE06-D3(BJ)": 4.68}, "positions_Å": "In1 9.04 9.48 9.79; S2 8.24 9.39 12.03; C3 7.01 10.75 11.98; H4 6.59 10.82 12.98; H5 7.48 11.70 11.72; H6 6.21 10.52 11.28; S7 8.16 11.09 8.28; C8 9.14 10.68 6.79; H9 8.83 11.38 6.01; H10 10.21 10.81 6.96; H11 8.94 9.67 6.45; S12 10.74 7.97 9.07; C13 11.00 7.03 10.62; H14 10.10 6.49 10.91; H15 11.32 7.68 11.43; H16 11.79 6.31 10.41"}, {"state": "InF₃", "formula": "InF₃", "bonded_neighbours_Å": {"In1": "F4 1.92, F3 1.92, F2 1.92"}, "bader_charges_e": {"In1": 2.05, "F4": -0.68}}]}, "run_times": ["r²SCAN+rVV10 relaxation in our DFT code, with the learned potential PET-MAD choosing the steps, 22 runs (92 to 108 atoms): 27 to 301 s each on 16 vCPUs (AMD EPYC, AMD EPYC 9755, Intel Xeon).", "r²SCAN+rVV10 single point in our DFT code, with a search for lower electronic states, 22 runs (92 to 108 atoms): 34 to 201 s each on 16 vCPUs (AMD EPYC, AMD EPYC 9755, Intel Xeon, Intel Xeon 6975P-C, Intel Xeon Platinum 8259CL).", "search for low forms with the learned potential PET-MAD and D3(BJ), 9 runs (92 to 108 atoms): 867 to 4,363 s each on 16 vCPUs (AMD EPYC, Intel Xeon).", "search for low forms with the learned potential PET-MAD and D3(BJ) (96 atoms): 1,426 s on 32 vCPUs (AMD EPYC).", "rev-vdW-DF2 single point in our DFT code, with a search for lower electronic states, 5 runs (92 to 108 atoms): 29 to 76 s each on 16 vCPUs (AMD EPYC, AMD EPYC 9755, Intel Xeon).", "RPBE single point in our DFT code, with a search for lower electronic states, 5 runs (92 to 108 atoms): 19 to 84 s each on 16 vCPUs (AMD EPYC, AMD EPYC 9755, Intel Xeon).", "HSE06-D3(BJ) single point in our DFT code, with a search for lower electronic states, 2 runs (92 to 96 atoms): 15 s each on one H200.", "ωB97M-V single point in our DFT code, with a search for lower electronic states, 2 runs (92 to 96 atoms): 20 to 52 s each on one H200.", "HSE06-D3(BJ) single point in our DFT code, with a search for lower electronic states, 3 runs (92 to 108 atoms): 12 to 16 s each on one H100.", "ωB97M-V single point in our DFT code, with a search for lower electronic states, 3 runs (92 to 108 atoms): 25 to 36 s each on one H100.", "search for a molecule's low forms with the learned potential OrbMol-v2, 4 runs (2 to 16 atoms): 11 to 66 s each on 8 vCPUs (AMD EPYC, Intel Xeon).", "r²SCAN+rVV10 relaxation of a molecule in our DFT code, with the learned potential OrbMol-v2 choosing the steps, 5 runs (2 to 16 atoms): 12 to 67 s each on 16 vCPUs (AMD EPYC, Intel Xeon).", "r²SCAN+rVV10 single point of a molecule in our DFT code, with a search for lower electronic states, 4 runs (2 to 16 atoms): 32 to 56 s each on 8 vCPUs (AMD EPYC).", "rev-vdW-DF2 single point of a molecule in our DFT code, with a search for lower electronic states, 3 runs (2 to 6 atoms): 18 to 25 s each on 8 vCPUs (AMD EPYC).", "RPBE single point of a molecule in our DFT code, with a search for lower electronic states, 3 runs (2 to 6 atoms): 9 to 13 s each on 8 vCPUs (AMD EPYC).", "HSE06-D3(BJ) single point of a molecule in our DFT code, with a search for lower electronic states, 3 runs (2 to 6 atoms): 19 to 25 s each on 8 vCPUs (AMD EPYC).", "ωB97M-V single point of a molecule in our DFT code, with a search for lower electronic states, 3 runs (2 to 6 atoms): 58 to 85 s each on 8 vCPUs (AMD EPYC).", "r²SCAN+rVV10 single point of a molecule in our DFT code, with a search for lower electronic states (16 atoms): 47 s on 16 vCPUs (AMD EPYC).", "rev-vdW-DF2 single point of a molecule in our DFT code, with a search for lower electronic states (16 atoms): 43 s on 16 vCPUs (AMD EPYC 9R45).", "RPBE single point of a molecule in our DFT code, with a search for lower electronic states (16 atoms): 65 s on 16 vCPUs (Intel Xeon).", "HSE06-D3(BJ) single point of a molecule in our DFT code, with a search for lower electronic states (16 atoms): 95 s on 16 vCPUs (Intel Xeon).", "ωB97M-V single point of a molecule in our DFT code, with a search for lower electronic states (16 atoms): 362 s on 16 vCPUs (Intel Xeon).", "r²SCAN+rVV10 single point of the bulk crystal in our DFT code, with a search for lower electronic states (8 atoms): 4 s on 16 vCPUs (AMD EPYC).", "rev-vdW-DF2 single point of the bulk crystal in our DFT code, with a search for lower electronic states (8 atoms): 5 s on 16 vCPUs (AMD EPYC).", "RPBE single point of the bulk crystal in our DFT code, with a search for lower electronic states (8 atoms): 4 s on 16 vCPUs (AMD EPYC).", "HSE06-D3(BJ) single point of the bulk crystal in our DFT code, with a search for lower electronic states (8 atoms): 83 s on 16 vCPUs (AMD EPYC).", "ωB97M-V single point of the bulk crystal in our DFT code, with a search for lower electronic states (8 atoms): 22 s on one H200."]}